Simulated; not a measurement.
{"formula": "C10H10N2NaO4ReS2", "space_group": "P-1", "property": "refractive index and optical absorption", "method": {"name": "r²SCAN+rVV10 by independent particles, moved to HSE06's gap, without excitons, local fields, phonons or spin–orbit coupling", "program": "dft", "known_error": "In our tests on 54 crystals with direct gaps over 1.2 eV, it missed the refractive index measured below the gap by 3% on average, while Abbe numbers were about a quarter too high, and absorption near the edge was often only half the measured."}, "notes": ["If p, d or f levels of Re form a band edge, spin–orbit coupling mixes them, which can brighten a weak or forbidden transition, though not one that parity forbids, and can shrink the spread between polarisations.", "The onsets share the error of HSE06's gap. In our tests on 25 oxides of early transition metals to which it gave 2 to 4 eV, HSE06 missed the measured gap, mostly an edge of absorption, by 0.4 eV on average, and was usually too wide.", "Coordinates of k are in the reciprocal axes of the conventional cell.", "The remaining notes are on the crystal's structure and ground state.", "The gap in r²SCAN+rVV10 is typically 20 to 30% too narrow, by our tests."], "caution": "Some of these results are doubtful; see the notes after them.", "values": {"refractive_index_at_long_wavelengths": 1.92, "electronic_permittivity": 3.71, "refractive_index_at_589_nm": 1.99, "refractive_index_at_589_nm_by_polarisation": {"at 27° from a": 1.77, "at 38° from b": 2.03, "nearly perpendicular to the ab plane": 2.15}, "birefringence_at_long_wavelengths": 0.335, "birefringence_at_589_nm": 0.385, "abbe_number": 19, "onset_of_direct_absorption_at_1_per_μm_eV": 3.72, "onset_above_band_gap_eV": 0.06, "onset_of_direct_absorption_at_10_per_μm_eV": 4.36, "direct_absorption_at_589_nm_per_μm": 0, "efficiency_of_an_ideal_solar_cell_0.5_μm_thick_by_direct_absorption_percent": 0.5}, "structure": {"cell": {"a": 7.744, "b": 9.518, "c": 9.922, "alpha": 103.38, "beta": 110.99, "gamma": 99.8}, "sites": [["Na", "2i", 0.2084, 0.1332, 0.1387], ["Re", "2i", 0.395, 0.7986, 0.1696], ["C", "2i", 0.0785, 0.3181, 0.6597], ["C", "2i", 0.1186, 0.3639, 0.8141], ["C", "2i", 0.1531, 0.4126, 0.5942], ["C", "2i", 0.2344, 0.5091, 0.9062], ["C", "2i", 0.2529, 0.4874, 0.152], ["C", "2i", 0.2701, 0.5567, 0.6849], ["C", "2i", 0.2747, 0.0579, 0.4943], ["C", "2i", 0.3084, 0.6042, 0.8387], ["C", "2i", 0.34, 0.5729, 0.32], ["C", "2i", 0.4084, 0.2014, 0.5101], ["O", "2i", 0.1003, 0.965, 0.8827], ["O", "2i", 0.1654, 0.3536, 0.1052], ["O", "2i", 0.2184, 0.8855, 0.1577], ["O", "2i", 0.3912, 0.245, 0.3992], ["N", "2i", 0.2838, 0.5727, 0.0638], ["N", "2i", 0.4551, 0.722, 0.3473], ["H", "2i", -0.0145, 0.2062, 0.5894], ["H", "2i", 0.0588, 0.2886, 0.8623], ["H", "2i", 0.1842, 0.8993, 0.8962], ["H", "2i", 0.1269, 0.0103, 0.8115], ["H", "2i", 0.1194, 0.3755, 0.4735], ["H", "2i", 0.127, 0.0638, 0.44], ["H", "2i", 0.2223, 0.577, 0.3563], ["H", "2i", 0.2911, 0.9637, 0.4178], ["H", "2i", 0.3311, 0.6333, 0.6375], ["H", "2i", 0.426, 0.5089, 0.3805], ["S", "2i", 0.3175, 0.0267, 0.6764], ["S", "2i", 0.4555, 0.7864, 0.9579]], "relaxed_in": "r²SCAN+rVV10", "starting_structure": "a measured one from the Crystallography Open Database"}, "ground_state": {"method": "r²SCAN+rVV10", "program": "dft", "energy_above_hull_meV_per_atom": 172, "magnetic_order": "none"}, "notes_on_the_results": {"notes": ["Every transition is moved up by 0.87 eV, which makes the least direct gap 3.70 eV, as in HSE06. The band gap in HSE06 is 3.66 eV, and without phonons nothing is absorbed between the two.", "The transition across r²SCAN+rVV10's least direct gap, at a point near k = (0.06, 0.29, 0.19), is forbidden or nearly so: its Kane energy 2|p|²/m is under 0.01 eV. The first transition at that point whose mean Kane energy is 1 eV or more lies 1.33 eV higher.", "Some polarisation reaches 1 per μm at 3.70 eV, and at 3.83 eV all of them do, a spread of 0.13 eV. The first polarisation lies at 30° from a and the last at 53° from b, 76° apart.", "Up to 11 eV, the mean ε₂, smoothed by 0.1 eV, has peaks of 4.0 at 5.1 eV, 3.5 at 6.1 eV, 2.6 at 7.8 eV and 2.7 at 10.3 eV.", "Spin–orbit coupling, which is left out, narrows the least direct gap by 0.09 eV, and may move the onsets by as much."]}, "run_times": {"this_property": ["HSE06 single point with band energies (60 atoms, 18 k-points, bands at 9 k-points): 42 s on 32 vCPUs (AMD EPYC).", "r²SCAN+rVV10 single point with independent-particle optics (60 atoms, 36 k-points, 281 bands, k·p interpolation between the k-points): 65 s on 16 vCPUs (AMD EPYC).", "r²SCAN+rVV10 single point with independent-particle optics (60 atoms, 36 k-points, 1 k-point for the optics, 96 empty bands): 50 s on 16 vCPUs (AMD EPYC).", "Together these used 53 vCPU-minutes."]}}